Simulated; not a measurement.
{"material": "amorphous SiO₂/largely crystalline HfO₂ with an oxide layer of 75% Sc and 25% Mg", "family": "dipole layers between amorphous silica and largely crystalline hafnia", "design": {"dopant": "Mg", "codopant": "Sc", "share": 75}, "added_cations_1e14_per_cm2": {"Mg": 1.81, "Sc": 5.44}, "method": "Learned potentials made this structure. NEP89 quenched the two films, and PET-MAD relaxed them, and then, with every mass set to 25 u, melted the middle of the stack at 5000 K, held it at 3200 K for 4.5 ps, cooled it to 1400 K in 9 ps and then to 100 K, and relaxed it. r²SCAN at 500 eV (PAW, Γ point, dipole correction) then relaxed it for up to 12 steps, towards 0.12 eV/Å. Atoms tagged 0 stayed where the potentials put them, and those tagged 2 moved as one body. The undoped stacks' and crystalline oxides' values were calculated beforehand in the DFT code, with the same PAW files. A threshold shift is the vacuum step of a blank, which is the same stack with a layer of HfO₂, less this stack's.", "check_against_measurements": "This method missed its check: for six elements, differences between mean shifts were 0.32 V off, where 0.25 was allowed and predicting no change gives 0.44. That supports a large change's direction, and not its size. The other quantities are unchecked. Measured with Sc alone, in other stacks: −0.05 V for a whole film of its oxide, with fixed charge taken out (Adachi et al., ECS Transactions 11(4), 157, 2007).", "limits": "There is no silicon channel, gate metal or fixed charge, and the layer was put at the interface by hand. The potentials have no explicit long-range electrostatics. PET-MAD's energies favour large dipoles more than r²SCAN's do, so it probably exaggerates differences between layers. The slab's free faces can set its gap. The melt's height is fixed by an assumed volume for each oxide, which the added thickness mostly repeats.", "note": "This is one small glass. Its step scatters from glass to glass by 0.6 to 1.2 V, depending on the layer, so only the mean of many is a prediction. A state's shares are as the DFT code divides it among the atoms, and another division would give other shares.", "zero_of_the_shifts": "The blank only adds HfO₂ to HfO₂, which should shift nothing, yet its vacuum step lies 0.26 ± 0.05 V from that of the stack with no layer, for an unknown cause. So the zero of these shifts is unsure by about that much, and those from the blank were mostly more negative than the measured ones. This layer's mean shift is negative from the blank and positive from the stack with no layer, so the calculation doesn't show which way it moves a threshold.", "threshold_shift_of_all_cells_V": {"mean": -0.183, "standard_error": 0.07, "cells": 128, "mean_from_the_stack_with_no_layer": 0.082}, "r2SCAN": {"vacuum_step_hafnia_less_silica_eV": -0.567, "slab_gap_eV": 3.158, "highest_filled_state_shares": {"O": 0.92, "Si": 0.0, "Hf": 0.08, "Sc": 0.0, "Mg": 0.0}, "lowest_empty_state_shares": {"O": 0.23, "Si": 0.03, "Hf": 0.0, "Sc": 0.73, "Mg": 0.01}, "threshold_shift_V": -0.349, "largest_force_left_eV_per_angstrom": 0.156, "dopants": {"Mg": {"effective_coordination_number": 4.26, "oxygen_bond_angstrom": 2.068, "share_of_its_oxygens_on_Si": 0.75, "share_of_its_oxygens_on_Hf": 0.38}, "Sc": {"effective_coordination_number": 4.72, "oxygen_bond_angstrom": 2.07, "share_of_its_oxygens_on_Si": 0.48, "share_of_its_oxygens_on_Hf": 0.63}}, "Si_O_Si_bridges": 39, "oxygens_on_one_Si": 18, "O_O_bonds": 0}, "structure_from_the_learned_potentials": {"cell_angstrom": [10.5, 10.5, 29.0], "elements": "O O O O O O O O O O Si O O Si O Si O Si Si Si O O Si O Si Si O O O O O O O O O Si Si Si Si O O O O Si Si Si Si O O O O O O Si O Si Si Si O Si Si O O O Si O O O O O O O O O Hf O O Hf O O O O Hf Hf O Hf Hf O O O O O O O Hf Hf Hf O O O Hf O O O O Hf O O O O O Hf Hf O O O O Hf O O O Hf Hf O O Hf Hf O O O Hf O Hf O O Hf Hf O Hf O Hf O O O O Sc Mg Sc O O Mg O O Sc O O O O Sc O Sc O Sc", "tags": "1111110101100110011011001100011111101000000011001010110101000101010000002122121222221111211211111221122111122212122222112121221122222111112122111111111111111111111", "positions_angstrom": [[1.755, 9.205, 14.317], [0.139, 4.289, 16.184], [4.216, 8.712, 13.417], [0.511, 0.832, 10.661], [10.024, 3.569, 10.488], [9.543, 4.728, 13.76], [4.453, 9.65, 6.942], [8.789, 9.814, 10.626], [8.537, 1.467, 6.493], [8.328, 7.347, 16.311], [0.533, 8.22, 14.641], [7.376, 3.233, 5.18], [0.946, 4.693, 7.182], [3.001, 2.133, 12.64], [6.088, 0.128, 10.804], [6.876, 3.673, 9.104], [5.668, 2.308, 6.705], [7.466, 9.989, 11.576], [0.778, 2.472, 10.462], [7.638, 4.477, 6.221], [7.605, 4.608, 10.196], [6.959, 2.132, 9.588], [7.037, 1.801, 5.966], [3.736, 7.984, 9.001], [9.346, 4.021, 15.203], [10.083, 10.246, 9.77], [4.227, 7.091, 6.594], [0.634, 2.072, 6.774], [2.06, 8.692, 7.076], [9.778, 0.292, 20.197], [2.881, 2.799, 14.079], [5.164, 6.669, 11.111], [7.715, 0.639, 12.693], [0.301, 7.101, 13.456], [5.154, 6.267, 18.017], [10.15, 5.696, 7.206], [3.208, 9.863, 13.896], [1.544, 3.213, 7.512], [5.978, 0.838, 9.353], [6.539, 0.26, 5.589], [0.088, 8.867, 8.908], [5.784, 6.479, 8.571], [7.687, 3.846, 7.719], [4.573, 2.698, 7.831], [8.206, 8.162, 14.914], [4.513, 6.685, 9.616], [0.469, 8.68, 7.326], [9.09, 5.178, 6.081], [3.457, 5.467, 9.848], [5.279, 3.87, 8.746], [8.218, 7.004, 13.719], [10.352, 9.984, 6.55], [1.854, 2.784, 11.656], [4.7, 5.34, 14.863], [9.738, 0.863, 8.68], [9.502, 6.201, 13.053], [5.798, 6.813, 6.964], [9.226, 4.98, 10.164], [4.536, 1.378, 8.787], [9.944, 0.983, 7.08], [3.575, 8.362, 7.412], [6.975, 8.593, 12.112], [6.461, 5.6, 6.135], [9.233, 2.359, 15.302], [6.073, 9.755, 6.805], [4.462, 2.636, 11.991], [9.519, 5.755, 8.699], [6.605, 8.215, 6.653], [3.15, 3.108, 7.171], [6.627, 10.364, 8.221], [1.504, 2.949, 9.099], [10.481, 7.232, 6.809], [4.652, 1.317, 22.002], [9.891, 4.751, 20.22], [1.15, 8.038, 23.392], [1.147, 9.292, 21.809], [7.43, 0.756, 16.865], [6.399, 5.453, 22.291], [2.887, 0.362, 19.951], [1.152, 6.566, 22.004], [6.398, 4.079, 23.762], [8.146, 9.294, 21.809], [9.899, 5.455, 22.292], [4.652, 2.786, 23.393], [1.859, 1.614, 16.504], [8.286, 0.583, 18.711], [9.792, 7.538, 17.835], [7.033, 9.26, 14.939], [8.149, 6.569, 22.002], [2.791, 5.444, 20.164], [0.876, 2.356, 18.935], [1.153, 4.041, 21.812], [3.154, 8.192, 20.268], [6.552, 0.554, 19.906], [1.531, 7.32, 19.79], [0.98, 0.246, 19.217], [0.184, 2.293, 17.022], [2.901, 1.639, 23.819], [2.899, 4.08, 23.77], [10.091, 0.491, 17.611], [4.69, 0.908, 19.172], [9.895, 1.64, 23.819], [2.901, 6.89, 23.82], [6.35, 5.104, 20.267], [6.394, 4.065, 18.016], [4.587, 4.622, 19.237], [4.864, 9.674, 17.865], [6.399, 9.33, 23.767], [8.15, 1.322, 21.993], [4.65, 6.569, 22.0], [0.833, 8.854, 18.536], [9.897, 0.204, 22.292], [1.992, 5.793, 16.802], [6.398, 6.888, 23.819], [9.899, 6.89, 23.818], [4.656, 9.293, 21.807], [4.647, 4.041, 21.811], [2.899, 0.204, 22.292], [0.578, 5.983, 18.355], [6.326, 1.639, 14.764], [1.149, 1.317, 22.009], [4.474, 7.983, 18.845], [4.651, 8.038, 23.391], [8.388, 9.003, 18.528], [2.9, 9.331, 23.761], [8.15, 2.788, 23.388], [6.759, 2.741, 16.489], [5.033, 1.662, 17.199], [8.15, 4.046, 21.806], [6.404, 1.637, 23.816], [8.149, 8.039, 23.393], [9.898, 4.082, 23.763], [6.402, 0.201, 22.291], [4.287, 2.751, 19.5], [4.803, 5.348, 13.23], [8.062, 4.338, 19.531], [7.994, 7.939, 20.178], [2.766, 7.192, 17.949], [1.15, 2.79, 23.396], [3.883, 0.207, 15.128], [2.9, 5.452, 22.296], [9.894, 9.331, 23.764], [6.101, 7.883, 19.989], [9.961, 7.491, 20.086], [7.915, 4.436, 15.873], [3.532, 2.338, 15.867], [8.144, 0.635, 14.654], [5.636, 10.39, 16.096], [8.204, 6.208, 18.592], [0.59, 7.418, 16.063], [5.967, 1.574, 12.813], [2.982, 0.499, 12.711], [5.794, 6.523, 15.191], [4.264, 4.707, 11.452], [9.436, 5.979, 11.442], [5.115, 3.944, 15.622], [9.592, 9.079, 14.71], [2.817, 4.286, 17.791], [5.65, 7.458, 12.989], [3.191, 5.755, 15.24], [1.219, 4.16, 19.65], [8.531, 2.66, 18.394], [6.8, 5.934, 16.935]]}, "structure_after_r2SCAN": {"cell_angstrom": [10.5, 10.5, 29.0], "elements": "O O O O O O O O O O Si O O Si O Si O Si Si Si O O Si O Si Si O O O O O O O O O Si Si Si Si O O O O Si Si Si Si O O O O O O Si O Si Si Si O Si Si O O O Si O O O O O O O O O Hf O O Hf O O O O Hf Hf O Hf Hf O O O O O O O Hf Hf Hf O O O Hf O O O O Hf O O O O O Hf Hf O O O O Hf O O O Hf Hf O O Hf Hf O O O Hf O Hf O O Hf Hf O Hf O Hf O O O O Sc Mg Sc O O Mg O O Sc O O O O Sc O Sc O Sc", "tags": "1111110101100110011011001100011111101000000011001010110101000101010000002122121222221111211211111221122111122212122222112121221122222111112122111111111111111111111", "positions_angstrom": [[1.671, 9.182, 14.2], [0.178, 4.147, 15.958], [4.048, 8.587, 13.121], [0.49, 0.828, 10.665], [9.99, 3.53, 10.45], [9.568, 4.658, 13.591], [4.453, 9.65, 6.942], [8.758, 9.772, 10.557], [8.537, 1.467, 6.493], [8.248, 7.234, 16.125], [0.469, 8.174, 14.477], [7.376, 3.233, 5.18], [0.946, 4.693, 7.182], [2.926, 2.076, 12.662], [6.051, 0.117, 10.789], [6.876, 3.673, 9.104], [5.668, 2.308, 6.705], [7.431, 9.897, 11.506], [0.763, 2.465, 10.457], [7.638, 4.477, 6.221], [7.605, 4.601, 10.186], [6.955, 2.132, 9.586], [7.037, 1.801, 5.966], [3.736, 7.984, 9.001], [9.366, 3.888, 15.002], [10.073, 10.239, 9.767], [4.227, 7.091, 6.594], [0.634, 2.072, 6.774], [2.06, 8.692, 7.076], [9.814, 0.182, 19.887], [2.739, 2.662, 14.137], [5.052, 6.537, 11.042], [7.706, 0.518, 12.627], [0.29, 7.075, 13.278], [5.078, 6.12, 17.783], [10.15, 5.696, 7.206], [3.134, 9.774, 13.7], [1.544, 3.213, 7.512], [5.978, 0.838, 9.353], [6.539, 0.26, 5.589], [0.088, 8.867, 8.908], [5.784, 6.479, 8.571], [7.687, 3.846, 7.719], [4.573, 2.698, 7.831], [8.125, 8.059, 14.741], [4.454, 6.627, 9.549], [0.469, 8.68, 7.326], [9.09, 5.178, 6.081], [3.381, 5.413, 9.684], [5.279, 3.87, 8.746], [8.196, 6.912, 13.556], [10.352, 9.984, 6.55], [1.834, 2.823, 11.649], [4.669, 5.252, 14.67], [9.738, 0.863, 8.68], [9.503, 6.147, 12.931], [5.798, 6.813, 6.964], [9.221, 4.951, 10.121], [4.536, 1.378, 8.787], [9.944, 0.983, 7.08], [3.575, 8.362, 7.412], [6.908, 8.481, 11.942], [6.461, 5.6, 6.135], [9.321, 2.232, 15.038], [6.073, 9.755, 6.805], [4.383, 2.564, 12.01], [9.519, 5.755, 8.699], [6.605, 8.215, 6.653], [3.15, 3.108, 7.171], [6.627, 10.364, 8.221], [1.504, 2.949, 9.099], [10.481, 7.232, 6.809], [4.608, 1.175, 21.725], [9.824, 4.653, 19.966], [1.106, 7.896, 23.114], [1.103, 9.15, 21.531], [7.444, 0.586, 16.628], [6.355, 5.311, 22.014], [2.838, 0.248, 19.705], [1.108, 6.424, 21.726], [6.354, 3.937, 23.484], [8.102, 9.152, 21.531], [9.856, 5.313, 22.014], [4.608, 2.644, 23.116], [2.019, 1.258, 16.688], [8.272, 0.434, 18.488], [9.739, 7.403, 17.616], [6.924, 9.116, 14.732], [8.105, 6.427, 21.724], [2.748, 5.287, 19.857], [0.693, 2.3, 18.682], [1.109, 3.898, 21.534], [3.111, 8.062, 19.996], [6.51, 0.458, 19.658], [1.486, 7.194, 19.528], [0.999, 0.143, 18.835], [0.305, 2.117, 16.72], [2.858, 1.497, 23.542], [2.855, 3.938, 23.492], [10.034, 0.399, 17.287], [4.643, 0.798, 18.949], [9.851, 1.498, 23.541], [2.858, 6.748, 23.542], [6.329, 5.003, 20.019], [6.346, 3.963, 17.827], [4.61, 4.509, 19.063], [4.778, 9.599, 17.645], [6.355, 9.188, 23.49], [8.106, 1.18, 21.716], [4.606, 6.426, 21.723], [0.793, 8.729, 18.267], [9.853, 0.062, 22.015], [1.915, 5.67, 16.502], [6.354, 6.746, 23.541], [9.856, 6.748, 23.54], [4.612, 9.151, 21.529], [4.603, 3.899, 21.533], [2.855, 0.062, 22.014], [0.542, 5.832, 18.106], [6.36, 1.58, 14.621], [1.105, 1.175, 21.731], [4.397, 7.874, 18.554], [4.607, 7.896, 23.114], [8.346, 8.875, 18.306], [2.856, 9.189, 23.483], [8.106, 2.646, 23.11], [6.801, 2.594, 16.354], [5.061, 1.573, 17.005], [8.106, 3.904, 21.528], [6.36, 1.495, 23.539], [8.105, 7.896, 23.115], [9.854, 3.94, 23.486], [6.358, 0.059, 22.014], [4.152, 2.65, 19.17], [4.801, 5.186, 13.056], [8.017, 4.196, 19.276], [7.917, 7.76, 19.913], [2.708, 7.029, 17.682], [1.106, 2.648, 23.118], [3.913, 0.051, 14.883], [2.857, 5.31, 22.019], [9.851, 9.189, 23.486], [6.031, 7.784, 19.683], [9.913, 7.364, 19.81], [7.944, 4.29, 15.69], [3.476, 2.482, 15.991], [8.169, 0.515, 14.549], [5.586, 10.31, 15.874], [8.134, 6.075, 18.366], [0.524, 7.298, 15.851], [5.951, 1.504, 12.722], [2.828, 0.453, 12.579], [5.738, 6.466, 14.976], [4.091, 4.593, 11.33], [9.468, 5.981, 11.332], [5.124, 3.92, 15.494], [9.509, 8.998, 14.566], [2.745, 4.025, 17.276], [5.555, 7.38, 12.851], [3.151, 5.701, 14.974], [1.117, 4.045, 19.407], [8.383, 2.517, 18.131], [6.728, 5.786, 16.7]]}, "run_times": ["melt and quench of 2 cells with the learned potential PET-MAD, 64 runs (163 atoms): 2,967 to 6,470 s each on 4 vCPUs (AMD EPYC, Intel Xeon).", "r²SCAN relaxation, 128 runs (163 atoms): 99 to 826 s each on 16 vCPUs (AMD EPYC, Intel Xeon).", "HSE06 single point, 4 runs (163 atoms): 669 to 952 s each on 16 vCPUs (Intel Xeon)."]}